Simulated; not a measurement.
{"formula": "Sr4GeBr4", "space_group": "C2/m", "property": "relaxed structure and formation energy", "method": {"name": "r²SCAN+rVV10", "program": "dft"}, "notes": ["A learned potential took the relaxation's first steps, and DFT finished it. No distortion of lower symmetry was looked for, except any that an order of spins or orbitals brings, so the crystal may be unstable against one.", "The hull is built from a list of measured and predicted phases of these elements, in the same method. Most of those were relaxed by a learned potential and then loosely by DFT, which in a few left the potential's cell as it was.", "A label such as Sr1 counts that element's sites, in the structure's order.", "Our list of phases has no other structure of this formula, so none was compared."], "caution": "Some of these results are doubtful; see the notes after them.", "values": {"formation_energy_eV_per_atom": -1.84, "energy_above_hull_meV_per_atom": 6, "cohesive_energy_eV_per_atom": 3.81, "band_gap_eV": 0.57, "gap_is_direct": false, "least_direct_gap_eV": 0.65, "density_g_per_cm3": 3.86, "volume_Å3_per_atom": 35.54, "magnetic_order": "none", "dimensions_of_bonding": 3, "is_polar": false, "nearest_neighbours_Å": {"Sr–Ge": 2.99, "Sr–Br": 3.13}, "neighbours": {"Sr1": "1 Ge at 2.99 Å and 5 Br (2 at 3.13, 1 at 3.15 and 2 at 3.19 Å)", "Sr2": "2 Ge at 3.06 Å and 4 Br (1 at 3.25, 1 at 3.30 and 2 at 3.31 Å)", "Ge": "6 Sr (2 at 2.99 and 4 at 3.06 Å) [octahedron, angles 84 to 96°]", "Br1": "5 Sr (2 at 3.19, 1 at 3.30 and 2 at 3.31 Å)", "Br2": "4 Sr (2 at 3.13, 1 at 3.15 and 1 at 3.25 Å)"}, "lowest_mixture_of_other_formulas": [{"formula": "Sr3GeBr2", "space_group": "Immm", "share_of_atoms": 0.667, "formation_energy_eV_per_atom": -1.558, "structure_is_from": "OQMD"}, {"formula": "SrBr2", "space_group": "P4/n", "share_of_atoms": 0.333, "formation_energy_eV_per_atom": -2.424, "structure_is_from": "the Materials Project"}], "energy_above_that_mixture_meV_per_atom": 6}, "structure": {"cell": {"a": 15.005, "b": 4.543, "c": 10.69, "beta": 118.62}, "sites": [["Sr", "4i", 0.1876, 0, 0.2833], ["Sr", "4i", 0.4159, 0, 0.1043], ["Ge", "2a", 0, 0, 0], ["Br", "4i", 0.2012, 0, 0.8008], ["Br", "4i", 0.3835, 0, 0.5836]], "relaxed_in": "r²SCAN+rVV10", "before_relaxation": {"source": "a calculated one from the Alexandria database", "space_group": "C2/m", "cell": {"a": 15.412, "b": 4.605, "c": 11.049, "beta": 119.76}, "sites": [["Sr", "4i", 0.1901, 0, 0.2797], ["Sr", "4i", 0.4189, 0, 0.1015], ["Ge", "2a", 0, 0, 0], ["Br", "4i", 0.2018, 0, 0.8057], ["Br", "4i", 0.3782, 0, 0.5911]]}}, "notes_on_the_results": {"notes": ["With a gap as narrow as this crystal's, r²SCAN+rVV10 can put the wrong valley lowest, as it does in Ge.", "Through its 5 Br, Sr1 shares edges with 5 Sr, and corners with 7 Sr (Sr–Br–Sr 83 to 179°). Through its 4 Br, Sr2 shares edges with 3 Sr, and corners with 9 Sr (Sr–Br–Sr 83 to 179°). That count leaves out Ge.", "The formation energy is relative to fcc Sr (ferromagnetic in r²SCAN+rVV10, unlike the real metal; the moments lower that metal by about 8 meV per Sr atom), diamond Ge and solid Br₂.", "No moments survive from a start with parallel spins.", "The band gap is indirect, from Γ to the zone-boundary point k = (1, 0, 0). The least direct gap lies at the zone-boundary point k = (1, 0, 0). Here k is in the reciprocal axes of the conventional cell.", "At its size, the gap in r²SCAN+rVV10 is typically 20 to 40% too narrow, by our tests, and can be under half the real one."], "on_the_method": {"known_error": "On compounds with a large volume per atom in our tests, it missed measured formation enthalpies by 0.06 eV per atom and volumes by 1.7% on average. Its competing phases and elements may have used any of our builds. Put on one zero, their energies agreed within 0.13 meV per atom in nine of ten, but about one magnetic run in fifty ended in another state."}}, "run_times": {"relaxation_and_ground_state": ["The learned potential PET-MAD, first guess at the structure, which DFT may not use (9 atoms): 20 s on 4 vCPUs (Intel Xeon).", "r²SCAN+rVV10 single point (9 atoms, 30 k-points, spin-polarised): 12 s on 4 vCPUs (AMD EPYC).", "r²SCAN+rVV10 relaxation, 2 runs (9 atoms): 10 s (81 k-points, 6 steps) and 10 s (120 k-points, 2 steps) on 16 vCPUs (AMD EPYC).", "r²SCAN+rVV10 single point with band energies (9 atoms, 81 k-points, bands at 132 k-points): 9 s on 16 vCPUs (AMD EPYC).", "r²SCAN+rVV10 single point with band energies (9 atoms, 81 k-points, bands at 10 k-points): 23 s on 4 vCPUs (Intel Xeon).", "Together these used 11 vCPU-minutes."]}}